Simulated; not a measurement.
{"formula": "WOF4", "space_group": "I4", "property": "infrared spectrum", "method": {"name": "r²SCAN+rVV10, from the harmonic vibrations at Γ and the Born charges, with the response to a field in r²SCAN", "program": "dft", "known_error": "In our tests of r²SCAN on 200 measured infrared and Raman lines of 41 crystals, half of the frequencies were within 1.6% and nine in ten within 7%, soft ones worst, but no intensity was compared with a measurement."}, "notes": ["By symmetry, the optical modes are 3B, seen in Raman spectra alone; and 4A + 4E, seen in both Raman and infrared spectra.", "Only a few kinds of bond are examined in naming a mode's motion, so it may also stretch others.", "The lines are at their harmonic, transverse frequencies. Stability away from Γ wasn't calculated. Intensities are areas, averaged over directions and for a mole of the formula as it's written. A relative one has the largest as 100, and is null where symmetry forbids the line. Brackets give the direction of the field that is absorbed. Only the main shares of the kinetic energy are given.", "The values leave out spin–orbit coupling.", "The remaining notes are on the crystal's structure and ground state.", "In a wide-gap oxide of Ti, V, Nb, Ta, Mo or W, the gap in r²SCAN+rVV10 is typically 0 to 15% below the measured edge of absorption, by our tests.", "With spin–orbit coupling a gap in r²SCAN+rVV10 is usually too narrow, so it needn't be nearer the real one than the gap without."], "structure": {"cell": {"a": 6.317, "c": 3.955}, "sites": [["W", "2a", 0, 0, 0], ["O", "2a", 0, 0, 0.4346], ["F", "8c", 0.0857, 0.2746, 0.9186]], "relaxed_in": "r²SCAN+rVV10", "starting_structure": "a calculated one from the Materials Project"}, "values": {"infrared_active_lines": 8, "strongest_line_cm-1": 895, "its_intensity_km_per_mol": 1175, "total_intensity_km_per_mol": 2432, "highest_polar_longitudinal_frequency_cm-1": 1032, "lines": [{"frequency_cm-1": 115, "symmetry": "A (∥ c)", "relative_intensity": 0, "raman_active": true, "kinetic_energy": "F 100%"}, {"frequency_cm-1": 189, "symmetry": "E (⊥ c)", "relative_intensity": 6, "raman_active": true, "kinetic_energy": "F 84%"}, {"frequency_cm-1": 191, "symmetry": "B", "relative_intensity": null, "raman_active": true, "kinetic_energy": "F 100%"}, {"frequency_cm-1": 232, "symmetry": "E (⊥ c)", "relative_intensity": 1, "raman_active": true, "kinetic_energy": "F 99%"}, {"frequency_cm-1": 243, "symmetry": "A (∥ c)", "relative_intensity": 11, "raman_active": true, "kinetic_energy": "F 73%, W 26%"}, {"frequency_cm-1": 328, "symmetry": "E (⊥ c)", "relative_intensity": 8, "raman_active": true, "kinetic_energy": "O 87%"}, {"frequency_cm-1": 333, "symmetry": "B", "relative_intensity": null, "raman_active": true, "kinetic_energy": "F 100%"}, {"frequency_cm-1": 650, "symmetry": "B", "relative_intensity": null, "raman_active": true, "kinetic_energy": "F 100%"}, {"frequency_cm-1": 663, "symmetry": "E (⊥ c)", "relative_intensity": 70, "raman_active": true, "kinetic_energy": "F 86%"}, {"frequency_cm-1": 727, "symmetry": "A (∥ c)", "relative_intensity": 11, "raman_active": true, "kinetic_energy": "F 97%"}, {"frequency_cm-1": 895, "symmetry": "A (∥ c)", "relative_intensity": 100, "raman_active": true, "kinetic_energy": "O 92%", "motion": "stretches W–O"}]}, "ground_state": {"method": "r²SCAN+rVV10", "program": "dft", "energy_above_hull_meV_per_atom": 0, "magnetic_order": "none"}, "notes_on_the_results": {"notes": ["The Born charges, as means over directions and each element's atoms, are 5.59 for W, −1.79 for O and −0.95 for F. A line's dipole needn't follow from the mean Born charges, since their principal values run from −4.27 to −0.55 for O and from −1.80 to −0.52 for F."]}, "run_times": {"this_property": ["r²SCAN+rVV10 finite-difference Γ-point phonons with their ground state (6 atoms, 108 k-points): 18 s on 16 vCPUs (AMD EPYC).", "r²SCAN DFPT permittivity and Born charges with their ground state (6 atoms, 108 k-points, further k-points of its own for the field's response): 20 s on 4 vCPUs (AMD EPYC).", "Together these used 6.1 vCPU-minutes."]}}